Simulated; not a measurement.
{"formula": "FeCoIr6", "space_group": "P4/mmm", "property": "Bader charges", "method": {"name": "r²SCAN, with Bader's analysis of the density", "program": "our DFT code", "known_error": "In our tests on over 100 crystals, our DFT code's and VASP's mean charges of an element differed by 0.01 e in the median, and by about 0.3 e at most, in perchlorates, where our DFT code's match a calculation with all the electrons."}, "notes": ["Sites are numbered by element in the order of the structure's list, and are given only where an element's atoms differ by 0.05 e or more.", "A Bader charge is not an oxidation state: in a salt it's usually smaller, and in an alloy it also counts how the atoms share the space.", "Our own script averages the atoms' charges, and gives any maximum of the density on a bond between two like atoms of a non-metal or metalloid to those atoms.", "Electrons between the atoms, as in an electride, count as an atom's unless the density has a maximum there.", "The values leave out spin–orbit coupling.", "The remaining notes are on the crystal's structure and ground state.", "r²SCAN puts the magnetic metals Cr, Fe and Co too low in energy beside many of their compounds, so one that has been made can seem unstable, most of all where that element is among its competing phases.", "r²SCAN can give a metal moments that are too large, or that the real one lacks, and can choose the wrong order."], "structure": {"cell": {"a": 3.805, "c": 7.556}, "sites": [["Fe", "1a", 0, 0, 0], ["Co", "1b", 0, 0, 0.5], ["Ir", "1c", 0.5, 0.5, 0], ["Ir", "1d", 0.5, 0.5, 0.5], ["Ir", "4i", 0, 0.5, 0.2512]], "relaxed_in": "r²SCAN", "starting_structure": "a calculated one from the Alexandria database"}, "values": {"mean_charges_e": {"Fe": 0.92, "Co": 0.64, "Ir": -0.26}, "charges_of_unlike_sites_e": {"Ir1": -0.29, "Ir2": -0.21, "Ir3": -0.27}, "mean_basin_volumes_Å3": {"Fe": 8.9, "Co": 9.2, "Ir": 15.2}}, "ground_state": {"method": "r²SCAN", "program": "our DFT code", "energy_above_hull_meV_per_atom": 43, "magnetic_order": "antiferromagnetic"}, "run_times": {"this_property": ["Our DFT code, r²SCAN single point with Bader charges (16 atoms, 392 k-points, spin-polarised): 27 s on 16 vCPUs (AMD EPYC)."]}}